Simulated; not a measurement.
{"formula": "TiTa2Si", "space_group": "Cmcm", "property": "plasma frequency and Fermi velocity", "method": {"name": "r²SCAN", "program": "The DFT code and BoltzTraP2 26.3.1", "known_error": "In our tests on 28 metals, its plasma frequencies missed the measured ones by 13% in the median and were mostly too high, most of all in the magnets Fe and FeSn, at 1.7 and 2.6 times the measured."}, "notes": ["BoltzTraP2 interpolated the bands from 1751 irreducible k-points. The sums over the Fermi surface are at 300 K, without spin–orbit coupling. The plasma frequency is Drude's, unscreened. All electrons are taken to have one mean free path λ, which isn't calculated. Correlations that make electrons heavier are left out."], "structure": {"cell": {"a": 3.457, "b": 9.706, "c": 8.026}, "sites": [["Ti", "4c", 0, 0.0506, 0.25], ["Ta", "8f", 0, 0.3608, 0.0468], ["Si", "4c", 0, 0.7591, 0.25]], "relaxed_in": "r²SCAN", "starting_structure": "a calculated one from the Alexandria database"}, "values": {"plasma_frequency_eV": 2.83, "rms_fermi_velocity_1e5_m_per_s": 3.02, "resistivity_times_mean_free_path_1e-16_ohm_m2": 20.6, "lowest_plasma_frequency_eV": 2.45, "highest_plasma_frequency_eV": 3.15, "resistivity_times_mean_free_path_along_best_axis_1e-16_ohm_m2": 18.4, "resistivity_times_mean_free_path_along_worst_axis_1e-16_ohm_m2": 25.0}, "ground_state": {"method": "r²SCAN", "program": "dft", "energy_above_hull_meV_per_atom": 98, "magnetic_order": "none"}, "notes_on_the_results": {"notes": ["The plasma frequency is 3.15 eV along c, 2.85 along a and 2.45 along b, with a root mean square of 2.83. On their own k-mesh, these sums have 0.57 states per eV and atom at the Fermi level.", "The resistivity times λ is 18.4 × 10⁻¹⁶ Ω m² along c, 19.5 along a and 25.0 along b, with a harmonic mean of 20.6."]}, "run_times": {"this_property": ["r²SCAN single point with band energies (8 atoms, 384 k-points, bands at 120 k-points): 11 s on 4 vCPUs (AMD EPYC).", "r²SCAN single point with band energies, 6 runs (8 atoms, 384 k-points): from 8 s (bands at 320 k-points) to 17 s (bands at 1,751 k-points) on 16 vCPUs (AMD EPYC), summing to 67 s.", "BoltzTraP2, band interpolation and Boltzmann transport, 4 runs (8 atoms, 7 bands): from 6 s (120 irreducible k-points) to 14 s (1,751 irreducible k-points) on 4 vCPUs, summing to 32 s.", "Together these used 21 vCPU-minutes."]}}